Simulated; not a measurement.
{"formula": "CrAu5", "space_group": "C2/m", "property": "relaxed structure and formation energy", "method": {"name": "r²SCAN", "program": "dft", "known_error": "On magnetic metals in our tests, it missed measured formation enthalpies by 0.08 eV per atom and volumes by 2% on average. Its competing phases and elements may have used any of our builds. Put on one zero, their energies agreed within 0.13 meV per atom in nine of ten, but about one magnetic run in fifty ended in another state."}, "notes": ["A learned potential took the relaxation's first steps, and DFT finished it. No distortion of lower symmetry was looked for, except any that an order of spins or orbitals brings, so the crystal may be unstable against one.", "The values with spin–orbit coupling rest on a further run, with no atom moved and the spins started along c. All the others leave it out.", "The hull is built from a list of measured and predicted phases of these elements, in the same method. Most of those were relaxed by a learned potential and then loosely by DFT, which in a few left the potential's cell as it was.", "In our tests the cohesive energies of 22 transition metals missed by 0.4 eV per atom on average, and a compound carries its elements' errors in proportion.", "The states at the Fermi level are averaged over about 0.1 eV.", "A label such as Au1 counts that element's sites, in the structure's order.", "The formation energy is relative to antiferromagnetic bcc Cr and fcc Au.", "r²SCAN puts the magnetic metals Cr, Fe and Co too low in energy beside many of their compounds, so one that has been made can seem unstable, most of all where that element is among its competing phases. In our tests, the formation energies of CoSb, Co₂P, Zr₂Co, HfCo₂, FeGe, FeSi and Cr₃Si lay about 0.1 to 0.2 eV per atom above measured ones, but those of Pt's alloys with Cr or Fe (CrPt₃, FePt, FePt₃ and Fe₃Pt) lay about as far below.", "r²SCAN can give a metal moments that are too large, or that the real one lacks, and can choose the wrong order."], "caution": "Some of these results are doubtful; see the notes after them.", "structure": {"cell": {"a": 5.001, "b": 8.73, "c": 4.989, "beta": 108.56}, "sites": [["Cr", "2a", 0, 0, 0], ["Au", "2d", 0, 0.5, 0.5], ["Au", "4g", 0, 0.333, 0], ["Au", "4h", 0, 0.1632, 0.5]], "relaxed_in": "r²SCAN", "before_relaxation": {"source": "a calculated one from the Alexandria database", "space_group": "C2/m", "cell": {"a": 5.06, "b": 8.817, "c": 5.043, "beta": 109.6}, "sites": [["Cr", "2a", 0, 0, 0], ["Au", "2d", 0, 0.5, 0.5], ["Au", "4g", 0, 0.333, 0], ["Au", "4h", 0, 0.1628, 0.5]]}}, "values": {"formation_energy_eV_per_atom": -0.048, "energy_above_hull_meV_per_atom": 19, "cohesive_energy_eV_per_atom": 3.48, "band_gap_eV": 0.0, "states_at_fermi_level_per_eV_per_atom": 0.29, "unenhanced_sommerfeld_coefficient_mJ_per_K2_per_mol_of_atoms": 0.68, "density_g_per_cm3": 16.68, "volume_Å3_per_atom": 17.21, "magnetic_order": "antiferromagnetic", "kind_of_order_is_decided_in_this_method": true, "net_moment_μB_per_formula_unit": 0.0, "formation_energy_with_spin_orbit_eV_per_atom": -0.054, "band_gap_with_spin_orbit_eV": 0.0, "states_at_fermi_level_with_spin_orbit_per_eV_per_atom": 0.3, "dimensions_of_bonding": 3, "is_polar": false, "nearest_neighbours_Å": {"Au–Au": 2.85, "Cr–Au": 2.87}, "neighbours": {"Cr": "12 Au at 2.87 to 2.92 Å [cuboctahedron]", "Au1": "10 Au (4 at 2.88, 4 at 2.89 and 2 at 2.94 Å) and 2 Cr at 2.92 Å [cuboctahedron]", "Au2": "9 Au (4 at 2.89, 2 at 2.90 and 3 at 2.92 Å) and 3 Cr (2 at 2.89 and 1 at 2.91 Å) [cuboctahedron]", "Au3": "10 Au at 2.85 to 2.94 Å and 2 Cr at 2.87 Å [cuboctahedron]"}, "lowest_mixture_of_other_formulas": [{"formula": "CrAu4", "space_group": "I4/m", "share_of_atoms": 0.833, "formation_energy_eV_per_atom": -0.08, "structure_is_from": "the Materials Project"}, {"formula": "Au", "share_of_atoms": 0.167}], "energy_above_that_mixture_meV_per_atom": 19}, "notes_on_the_results": {"notes": ["Another structure of this formula, one from Alexandria in space group Cmmm, lies 3 meV per atom below the crystal, which counts as a tie, and has nearly the same volume.", "In its magnetic order, a distortion strains the crystal by up to 1.1%, which is averaged out in the structure that is given.", "Its electrons could fill whole bands, but these overlap the next by at least 1.66 eV."]}, "run_times": {"relaxation_and_ground_state": ["The learned potential PET-OMat, first guess at the structure, which DFT may not use (6 atoms): 8 s on 4 vCPUs (Intel Xeon).", "r²SCAN single point, 2 runs (6 atoms, spin-polarised): 11 s (100 k-points) and 13 s (288 k-points, light settings) on 4 vCPUs (AMD EPYC).", "r²SCAN single point, 8 runs (spin-polarised): from 8 s (12 atoms, 144 k-points, light settings) to 51 s (12 atoms, 480 k-points) on 16 vCPUs, summing to 2.2 min.", "r²SCAN relaxation, 3 runs (spin-polarised): from 14 s (6 atoms, 448 k-points, 5 steps) to 46 s (12 atoms, 480 k-points, 4 steps) on 16 vCPUs, summing to 81 s.", "r²SCAN single point with band energies (12 atoms, 480 k-points, bands at 554 k-points, spin-polarised): 44 s on 16 vCPUs (AMD EPYC).", "r²SCAN single point with density of states (12 atoms, 96 k-points, 768-point k-mesh for the density of states, spin-polarised): 25 s on 16 vCPUs (AMD EPYC).", "r²SCAN+SOC single point with density of states (12 atoms, 96 k-points, 768-point k-mesh for the density of states): 1.7 min on 16 vCPUs (AMD EPYC).", "Together these used 1.7 vCPU-hours."]}}